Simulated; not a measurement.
{"formula": "Eu2ZnSi2O7", "space_group": "P-42_1m", "property": "band gap", "method": {"name": "HSE06, without phonons or spin–orbit coupling", "program": "our DFT code", "known_error": "In our tests on three rock-salt chalcogenides of divalent europium, HSE06's gap was 1 to 1.5 eV narrower than the measured one, and we have no test on its other compounds."}, "notes": ["The least direct gap is taken within one spin.", "With divalent europium this gap depends on the code: VASP's is usually about 0.3 eV narrower than our DFT code's.", "HSE06 with spin–orbit coupling isn't set up here for magnets.", "The remaining notes are on the crystal's structure and ground state.", "r²SCAN can make the volume of a compound of divalent Eu 5% too small.", "r²SCAN can choose the wrong magnetic order in a metal."], "caution": "The crystal's structure or ground state is in some doubt; see the notes after the results.", "values": {"band_gap_eV": 2.08, "gap_type": "indirect, but nearly direct", "valence_top_at": "Z", "conduction_bottom_at": "Γ", "least_direct_gap_eV": 2.1, "least_direct_gap_at": "Γ", "band_gap_with_spin_orbit_eV": null}, "structure": {"cell": {"a": 7.986, "c": 5.159}, "sites": [["Eu", "4e", 0.1645, 0.6645, 0.4922], ["Zn", "2a", 0, 0, 0], ["Si", "4e", 0.3607, 0.8607, 0.0526], ["O", "2c", 0, 0.5, 0.8422], ["O", "4e", 0.3591, 0.8591, 0.7421], ["O", "8f", 0.0801, 0.19, 0.8]], "relaxed_in": "r²SCAN", "starting_structure": "a guess, made by putting other elements into another crystal's structure, and relaxing or resizing it with learned potentials"}, "ground_state": {"method": "r²SCAN", "program": "our DFT code", "energy_above_hull_meV_per_atom": 0, "band_gap_eV": 0.0, "magnetic_order": "ferromagnetic", "kind_of_order_is_decided_in_this_method": false}, "notes_on_the_results": {"notes": ["Both edges belong to the majority spin.", "The structure was relaxed as a metal's, since r²SCAN leaves it no gap.", "The remaining notes are on the crystal's structure and ground state.", "Learned potentials relaxed some other structures of this formula and put them higher, and DFT didn't calculate them, so one may still be lower.", "Going by its formulas, the lowest mixture of competing phases holds more trivalent Eu than the crystal does. r²SCAN binds that ion too weakly, and so puts the crystal too low against that mixture.", "The magnetic order is undecided, since the lowest states are too close to rank with confidence.", "r²SCAN puts europium's filled 4f states too high, which often closes a gap, and then makes its magnetic order unreliable. In that functional the crystal's electrons nearly fill whole bands, so the real one may well be a semiconductor."]}, "run_times": {"this_property": ["Our DFT code, HSE06 single point with band energies (24 atoms, 54 k-points, bands at 4 k-points, spin-polarised): 2.9 min on 16 vCPUs (Intel Xeon)."]}}